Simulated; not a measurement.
{"defect": "O in place of N", "place": "4.2 Å inside the electrode from interface 1", "stack": "amorphous HfO₂ between TiN(001) electrodes", "series": ["O in place of N, in a stack of amorphous HfO₂ between TiN(001) electrodes, by its depth"], "model": "The clean cell has 289 atoms and an area of 116 Å², with sides of 10.8 and 10.8 Å. It repeats the electrode and the oxide with no vacuum, so it's a shorted capacitor with two interfaces, whose outer planes of metal are 18.8 Å apart. The electrode is 5 atomic planes of rock-salt TiN(001). It has r²SCAN's lattice. The oxide has its exact formula, with no further oxygen for the electrode. So thin a glass lies partly in layers along the electrodes. The learned potential PET-MAD melted the oxide and cooled it over 19 ps to its bulk's density, with springs that kept the electrode whole and the layers from mixing. r²SCAN took the lowest of 3 such stacks, tried 14 local disturbances on it (none of the last round lowered it by over 0.06 eV), and relaxed its atoms and period. It is one model, and a real interface has many structures. A barrier comes from a straight line through the oxide's inner potentials, extended towards the metal, though in a glass they can bend. ", "method": "Plane-wave PAW DFT, with waves that fade out about a cutoff of 510 eV and end at 561, a shifted 2×2×1 k-mesh and 0.2 eV of Gaussian smearing, extrapolated to none. The meta-GGA r²SCAN relaxed all the atoms. The screened hybrid HSE06, the meta-GGA LAK and the GGA PBEsol are single points on its structures. Each functional's last run had a search for lower electronic states, and a free spin unless a note says otherwise. A hybrid gives the oxide the widest gap of these, and is the least suited to the metal. The learned potential PET-MAD relaxed 11 starts at this site. r²SCAN relaxed 1 of the resulting forms. Before r²SCAN's lowest form was chosen, another learned potential relaxed 64 distortions of the best so far, which gave no new form to try. The lattice is the clean stack's. Every formation energy includes r²SCAN's step to a 4×4×1 mesh, which is +0.01 eV. The oxide's band edges are its bulk's in the same functional, lined up by the potential at its inner atoms. A glass's lie in the tails of its bands. The cell is neutral, so any charge on the defect comes from the electrodes, whose Fermi level sets it. Every value is for this cell's 8.6 × 10¹³ defects per cm², with no correction to a lone defect. Inside the oxide that density favours smaller charges, lowers a positive defect's levels and raises a negative one's. No value has vibrations or temperature.", "known_errors": "Against 10 measured barriers for electrons, in stacks with stoichiometric interfaces, HSE06 was 1.34 eV off on average (42% of their size), mostly too low. That failed our check, as it did no better between like cases than predicting no change. Against 8 measured barriers for electrons, in stacks with oxidised interfaces, HSE06 was 0.80 eV off on average (25% of their size), mostly too low. That failed our check, as it did no better between like cases than predicting no change. A defect's shift of the barrier had the measured sign in 9 of 9 cases in HSE06, as a median over sites, though 7 of those medians were under 0.1 eV. No formation energy or size of a shift was checked. Where this model's barriers differ from a real gate's, a defect inside the oxide can take another charge there, and its energy differs by about its charge times that. In r²SCAN, doubling the cell's area (at one k-point) lowered the formation energies of charged defects inside the oxide by 0.07 to 0.21 eV in HfO₂ (four cases, averaging 3.5% of their mean size) and by 0.4 to 0.5 eV in SiO₂ (three, 23%). It moved two in amorphous Al₂O₃ by −0.1 and +0.7 eV, the second of which had rebuilt the small cell's glass, and two at an interface by up to 0.06 eV. A harder search, from other random starts, agreed within 0.02 eV in 22 of 23 sampled cases, and lowered one O vacancy in a glass by 1.4 eV (23%). Both used only PET-MAD. Further starts from another learned potential lowered 5 of 50 cases by over 0.1 eV, by a median of 0.4 eV (19%) and up to 4.8, and the method says whether this case had those. No search annealed, so a lower form can still be missed, above all in a glass.", "conventions": "A formation energy exchanges atoms with O₂ molecules and N₂ molecules. Edges and peaks count from the Fermi level, and the near atoms' places from the defect, with z rising through the oxide from interface 1 to 2. The barrier runs from the Fermi level to the oxide's conduction edge. The bands' shift fades towards a far electrode because the two are shorted. The barrier's shift follows that of the bands back to the nearer interface, and a positive one raises the electrode's effective work function.", "the_site_in_the_clean_stack_in_r²SCAN": [{"atom": "N60", "bonds_angstrom": ["Ti 2.10", "Ti 2.10", "Ti 2.12", "Ti 2.12", "Ti 2.12", "Ti 2.12"], "bader_charge": -1.83}], "formation_energy_eV": {"HSE06": -1.55, "LAK": -1.73, "r²SCAN": -1.7, "PBEsol": -1.61}, "electron_barrier_of_the_clean_interface_eV": {"HSE06": 1.32, "LAK": 1.04, "r²SCAN": 1.04, "PBEsol": 0.93}, "shift_of_that_barrier_eV": {"HSE06": 0.0, "LAK": 0.0, "r²SCAN": 0.0, "PBEsol": 0.0}, "agreement_of_the_functionals": {"formation_energy": "the same sign in all, with a spread of 0.18 eV, or 11% of its mean size", "shift_of_the_barrier": "within 0.02 eV of zero in all, with a spread of 0.00 eV"}, "relaxed_structure": {"r²SCAN": {"bonds_angstrom": {"O290": {"Ti42": 2.18, "Ti94": 2.18, "Ti64": 2.2, "Ti65": 2.2, "Ti72": 2.21, "Ti71": 2.21}}, "largest_move_of_a_host_atom_angstrom": {"within 5 Å": 0.09, "beyond": 0.02}, "near_atoms_angstrom": {"O290": [0.0, 0.0, 0.0], "Ti42": [0.0, 0.0, -2.18], "Ti94": [-0.01, 0.0, 2.18], "Ti64": [2.16, 0.43, -0.03], "Ti65": [-0.43, 2.16, -0.03], "Ti72": [-2.16, -0.44, 0.0], "Ti71": [0.43, -2.17, 0.02], "N83": [-0.41, 2.06, 2.07], "N37": [0.41, -2.06, -2.09], "N90": [-2.07, -0.42, 2.09], "N82": [2.06, 0.41, 2.12], "N68": [-1.66, -2.48, -0.01], "N59": [2.49, -1.65, 0.02], "N38": [-2.07, -0.4, -2.11], "N54": [1.65, 2.49, -0.03], "N30": [2.07, 0.41, -2.12], "N61": [-2.49, 1.66, -0.04]}}}, "electrons": {"HSE06": {"oxide_edges_nearest_the_defect_in_the_clean_stack_eV": {"valence": -4.24, "conduction": 1.32}, "bader_charges": {"O290": -1.49, "Ti42": 1.86, "Ti94": 1.83, "Ti64": 1.86, "Ti65": 1.88, "Ti72": 1.89, "Ti71": 1.89}, "their_changes_from_the_clean_stack": {"Ti42": -0.01, "Ti94": -0.02, "Ti64": 0.0, "Ti65": 0.0, "Ti72": 0.0, "Ti71": 0.0}, "spin_on_the_near_atoms_muB": 0.0, "shift_of_the_oxide's_bands_eV_by_distance_from_that_interface": {"4 Å": 0.01, "7 Å": 0.0, "9 Å": 0.0, "12 Å": -0.01, "14 Å": 0.0}}, "LAK": {"oxide_edges_nearest_the_defect_in_the_clean_stack_eV": {"valence": -3.55, "conduction": 1.04}, "bader_charges": {"O290": -1.48, "Ti42": 1.88, "Ti94": 1.85, "Ti64": 1.88, "Ti65": 1.9, "Ti72": 1.9, "Ti71": 1.9}, "their_changes_from_the_clean_stack": {"Ti42": -0.01, "Ti94": -0.02, "Ti64": -0.01, "Ti65": -0.01, "Ti72": -0.01, "Ti71": -0.01}, "spin_on_the_near_atoms_muB": 0.0, "shift_of_the_oxide's_bands_eV_by_distance_from_that_interface": {"4 Å": 0.0, "7 Å": 0.0, "9 Å": -0.01, "12 Å": -0.01, "14 Å": -0.01}}, "r²SCAN": {"oxide_edges_nearest_the_defect_in_the_clean_stack_eV": {"valence": -3.4, "conduction": 1.04}, "bader_charges": {"O290": -1.46, "Ti42": 1.82, "Ti94": 1.79, "Ti64": 1.82, "Ti65": 1.83, "Ti72": 1.84, "Ti71": 1.84}, "their_changes_from_the_clean_stack": {"Ti42": -0.01, "Ti94": -0.02, "Ti64": -0.01, "Ti65": 0.0, "Ti72": -0.01, "Ti71": 0.0}, "spin_on_the_near_atoms_muB": 0.0, "shift_of_the_oxide's_bands_eV_by_distance_from_that_interface": {"4 Å": 0.0, "7 Å": 0.0, "9 Å": -0.01, "12 Å": -0.01, "14 Å": -0.01}}, "PBEsol": {"oxide_edges_nearest_the_defect_in_the_clean_stack_eV": {"valence": -2.97, "conduction": 0.93}, "bader_charges": {"O290": -1.4, "Ti42": 1.72, "Ti94": 1.7, "Ti64": 1.72, "Ti65": 1.74, "Ti72": 1.74, "Ti71": 1.74}, "their_changes_from_the_clean_stack": {"Ti42": 0.0, "Ti94": -0.01, "Ti64": 0.0, "Ti65": 0.0, "Ti72": 0.0, "Ti71": 0.0}, "spin_on_the_near_atoms_muB": 0.0, "shift_of_the_oxide's_bands_eV_by_distance_from_that_interface": {"4 Å": 0.0, "7 Å": 0.0, "9 Å": -0.01, "12 Å": -0.01, "14 Å": -0.01}}}, "run_times": ["search of the defect's forms with the learned potential PET-MAD (289 atoms): 115 s on 16 vCPUs (Intel Xeon).", "relaxation with r²SCAN, 2 runs (289 atoms): 139 to 316 s each on 16 vCPUs (AMD EPYC).", "single point with r²SCAN, 4 runs (289 atoms): 291 to 822 s each on 32 vCPUs (AMD EPYC).", "relaxations with a learned potential, and not DFT (289 atoms): 12 s on one shared H100.", "single point with HSE06, 2 runs (289 atoms): 304 to 373 s each on one H200.", "single point with LAK, 2 runs (289 atoms): 721 to 860 s each on 32 vCPUs (AMD EPYC).", "single point with PBEsol, 2 runs (289 atoms): 436 to 638 s each on 32 vCPUs (AMD EPYC)."]}